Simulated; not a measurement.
{"formula": "KMg2MoF8", "space_group": "C2/m", "property": "refractive index and optical absorption", "method": {"name": "r²SCAN+U by independent particles, moved to HSE06's gap, without excitons, local fields, phonons or spin–orbit coupling", "program": "dft", "known_error": "We have no test on magnets, and in our tests on 54 other crystals with direct gaps over 1.2 eV, it missed the refractive index measured below the gap by 3% on average."}, "notes": ["In a magnet one shift for all transitions is crude, and those within an ion's own shell, which colour many such crystals, are missing.", "The onsets share the error of HSE06's gap. In our one test on a magnet of a 4d or 5d metal HSE06's gap was about 2 eV wider than the measured one, and in 44 magnetic insulators of 3d metals it missed by 0.7 eV on average.", "The remaining notes are on the crystal's structure and ground state.", "The gap in r²SCAN+U may be too narrow, but a U on Mo or W can also open a gap in a crystal that is really a metal.", "r²SCAN+U can choose the wrong magnetic order, or give one to a crystal that really has none."], "caution": "The crystal's structure or ground state is in some doubt; see the notes after the results.", "structure": {"cell": {"a": 7.679, "b": 6.544, "c": 7.083, "beta": 102.08}, "sites": [["K", "2a", 0, 0, 0], ["Mg", "4i", 0.4637, 0, 0.7779], ["Mo", "2c", 0, 0, 0.5], ["F", "4i", 0.2732, 0, 0.5481], ["F", "4i", 0.338, 0, -0.0107], ["F", "8j", 0.0213, 0.2258, 0.7098]], "relaxed_in": "r²SCAN+U (U = 2.7 eV on Mo)", "starting_structure": "a calculated one from the Alexandria database"}, "values": {"refractive_index_at_long_wavelengths": 1.45, "electronic_permittivity": 2.1, "refractive_index_at_589_nm": 1.46, "birefringence_at_long_wavelengths": 0.006, "birefringence_at_589_nm": 0.006, "abbe_number": 72, "onset_of_direct_absorption_at_1_per_μm_eV": 7.71, "onset_above_band_gap_eV": 3.3, "onset_of_direct_absorption_at_10_per_μm_eV": 8.23, "direct_absorption_at_589_nm_per_μm": 0, "efficiency_of_an_ideal_solar_cell_0.5_μm_thick_by_direct_absorption_percent": 0.0}, "ground_state": {"method": "r²SCAN+U", "program": "dft", "energy_above_hull_meV_per_atom": 91, "magnetic_order": "ferromagnetic", "kind_of_order_is_decided_in_this_method": false}, "notes_on_the_results": {"notes": ["Every transition is moved up by 0.09 eV, which makes the least direct gap 4.66 eV, as in HSE06. The band gap in HSE06 is 4.42 eV, and without a phonon or the flip of a spin nothing is absorbed between the two.", "The transition across r²SCAN+U's least direct gap, at Γ, is forbidden or nearly so: its Kane energy 2|p|²/m is under 0.01 eV. The first transition at that point whose mean Kane energy is 1 eV or more lies 3.05 eV higher.", "Direct absorption that is under 1 per μm, but can still matter in a thick piece, begins at the least direct gap of 4.66 eV.", "Some polarisation reaches 1 per μm at 7.39 eV, and at 8.03 eV all of them do, a spread of 0.64 eV. The first polarisation lies perpendicular to the bc plane and the last at 9° from c, 79° apart.", "Up to 12 eV, the mean ε₂, smoothed by 0.1 eV, has peaks of 1.9 at 9.1 eV, 2.4 at 10.3 eV and 1.7 at 11.4 eV.", "The remaining notes are on the crystal's structure and ground state.", "The magnetic order is undecided, since the lowest states are too close to rank with confidence.", "The gap depends on the order: in r²SCAN+U and on the same k-points, another state, with opposed spins and no net moment, has a gap that is 0.07 eV wider."]}, "run_times": {"this_property": ["HSE06 single point with band energies (12 atoms, 30 k-points, bands at 4 k-points, spin-polarised): 22 s on 16 vCPUs (Intel Xeon).", "PBEsol+U single point (12 atoms, 16 k-points, spin-polarised): 3 s on 4 vCPUs (AMD EPYC).", "HSE06 single point (12 atoms, 30 k-points, spin-polarised): 30 s on 16 vCPUs (Intel Xeon).", "r²SCAN+U single point with independent-particle optics (12 atoms, 256 k-points, 94 bands, k·p interpolation between the k-points, spin-polarised): 22 s on 16 vCPUs (AMD EPYC).", "r²SCAN+U single point with independent-particle optics (12 atoms, 256 k-points, 1 k-point for the optics, 29 empty bands, spin-polarised): 13 s on 16 vCPUs (AMD EPYC).", "Together these used 23 vCPU-minutes."]}}